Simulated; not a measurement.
{"formula": "CaY2SnC", "space_group": "P4/mmm", "property": "plasma frequency and Fermi velocity", "method": {"name": "r²SCAN", "program": "The DFT code and BoltzTraP2 26.3.1", "known_error": "In our tests on 28 metals, its plasma frequencies missed the measured ones by 13% in the median and were mostly too high, most of all in the magnets Fe and FeSn, at 1.7 and 2.6 times the measured."}, "notes": ["BoltzTraP2 interpolated the bands from 1045 irreducible k-points. The sums over the Fermi surface are at 300 K, without spin–orbit coupling. The plasma frequency is Drude's, unscreened. All electrons are taken to have one mean free path λ, which isn't calculated. Correlations that make electrons heavier are left out."], "values": {"plasma_frequency_eV": 1.58, "rms_fermi_velocity_1e5_m_per_s": 5.23, "resistivity_times_mean_free_path_1e-16_ohm_m2": 104, "lowest_plasma_frequency_eV": 1.5, "highest_plasma_frequency_eV": 1.72, "resistivity_times_mean_free_path_along_best_axis_1e-16_ohm_m2": 91.8, "resistivity_times_mean_free_path_along_worst_axis_1e-16_ohm_m2": 112}, "structure": {"cell": {"a": 4.905, "c": 4.937}, "sites": [["Ca", "1a", 0, 0, 0], ["Y", "2e", 0, 0.5, 0.5], ["Sn", "1c", 0.5, 0.5, 0], ["C", "1b", 0, 0, 0.5]], "relaxed_in": "r²SCAN", "starting_structure": "a calculated one from the Alexandria database"}, "ground_state": {"method": "r²SCAN", "program": "dft", "energy_above_hull_meV_per_atom": 22, "magnetic_order": "none"}, "notes_on_the_results": {"notes": ["The plasma frequency is 1.50 eV in the ab plane and 1.72 along c, with a root mean square of 1.58. On their own k-mesh, these sums have 0.083 states per eV and atom at the Fermi level.", "The resistivity times λ is 112 × 10⁻¹⁶ Ω m² in the ab plane and 91.8 along c, with a harmonic mean of 104."]}, "run_times": {"this_property": ["r²SCAN single point with band energies, 5 runs (5 atoms, 360 k-points): from 9 s (bands at 70 k-points) to 14 s (bands at 320 k-points) on 4 vCPUs (AMD EPYC), summing to 59 s.", "r²SCAN single point with band energies, 2 runs (5 atoms, 360 k-points): 5 s (bands at 392 k-points) and 11 s (bands at 1,045 k-points) on 16 vCPUs (AMD EPYC).", "BoltzTraP2, band interpolation and Boltzmann transport, 4 runs (5 atoms, 5 bands): from 3 s (70 irreducible k-points) to 11 s (1,045 irreducible k-points) on 4 vCPUs (AMD EPYC), summing to 20 s.", "Together these used 9.5 vCPU-minutes."]}}